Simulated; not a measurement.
{"formula": "Mg2MnSbO6", "space_group": "P2_1/m", "property": "refractive index and optical absorption", "method": {"name": "r²SCAN+U by independent particles, moved to HSE06's gap, without excitons, local fields, phonons or spin–orbit coupling", "program": "dft", "known_error": "We have no test on magnets, and in our tests on 54 other crystals with direct gaps over 1.2 eV, it missed the refractive index measured below the gap by 3% on average."}, "notes": ["The onsets share the error of HSE06's gap. In our tests on 44 magnetic insulators of 3d metals, HSE06 missed the measured gap, mostly an edge of absorption, by 0.7 eV on average, and was usually too wide.", "The remaining notes are on the crystal's structure and ground state.", "Another structure of this formula, one from Alexandria in space group P1, lies 55 meV per atom below the crystal.", "In our tests on oxides, the gap in r²SCAN with a U missed measured ones by 0.5 eV on average, and was about as often too wide as too narrow.", "r²SCAN+U can choose the wrong magnetic order, or give one to a crystal that really has none."], "caution": "Some of these results are doubtful; see the notes after them.", "values": {"refractive_index_at_long_wavelengths": 1.98, "electronic_permittivity": 3.92, "refractive_index_at_589_nm": 2.04, "refractive_index_at_589_nm_by_polarisation": {"at 15° from a": 1.93, "at 20° from c": 2.08, "along b": 2.1}, "birefringence_at_long_wavelengths": 0.128, "birefringence_at_589_nm": 0.17, "abbe_number": null, "onset_of_direct_absorption_at_1_per_μm_eV": 3.05, "onset_above_band_gap_eV": 0.54, "onset_of_direct_absorption_at_10_per_μm_eV": 3.96, "direct_absorption_at_589_nm_per_μm": 0, "efficiency_of_an_ideal_solar_cell_0.5_μm_thick_by_direct_absorption_percent": 3.4}, "structure": {"cell": {"a": 5.244, "b": 7.451, "c": 5.344, "beta": 94.72}, "sites": [["Mg", "2e", 0.0261, 0.25, 0.5694], ["Mg", "2e", 0.5331, 0.25, 0.0276], ["Mn", "2a", 0, 0, 0], ["Sb", "2d", 0.5, 0, 0.5], ["O", "2e", 0.6336, 0.25, 0.4202], ["O", "2e", 0.892, 0.25, 0.9273], ["O", "4f", 0.1687, 0.063, 0.3208], ["O", "4f", 0.3438, 0.0705, 0.8015]], "relaxed_in": "r²SCAN+U (U = 1.7 eV on Mn)", "starting_structure": "a calculated one from the Alexandria database"}, "ground_state": {"method": "r²SCAN+U", "program": "dft", "energy_above_hull_meV_per_atom": 84, "magnetic_order": "antiferromagnetic"}, "notes_on_the_results": {"notes": ["Every transition is moved up by 1.41 eV, which makes the least direct gap 2.71 eV, as in HSE06. The band gap in HSE06 is 2.51 eV, and without phonons nothing is absorbed between the two.", "The transition across r²SCAN+U's least direct gap is forbidden or nearly so: its Kane energy 2|p|²/m is under 0.01 eV. No transition at that point up to 3.0 eV higher has a mean Kane energy of 1 eV.", "Direct absorption that is under 1 per μm, but can still matter in a thick piece, begins at the least direct gap of 2.71 eV.", "Some polarisation reaches 1 per μm at 3.03 eV, and at 4.05 eV all of them do, a spread of 1.02 eV. The first polarisation lies at 11° from c and the last at 13° from a, 61° apart.", "Up to 10 eV, the mean ε₂, smoothed by 0.1 eV, has peaks of 1.6 at 4.1 eV, 1.8 at 5.2 eV and 3.7 at 6.7 eV.", "The mean index rises by 0.0543 from 656 to 486 nm, for an Abbe number of 19.2, which doesn't count, since the crystal absorbs at or near those wavelengths.", "Sunlight (AM1.5G) offers 6.1 mA/cm² above the band gap of 2.51 eV, of which a film 500 nm thick on a mirror, with no reflection at its front, absorbs 1.7 by direct transitions. With only the radiative loss of a perfect absorber with that gap, a film's efficiency would be 3.4%. That is as uncertain as the absorption near the edge.", "The shift exceeds the gap that it corrects, so the strength of the absorption near the edge is uncertain. Where that absorption is strong, the index is uncertain too, even at long wavelengths. In a magnet one shift for all transitions is crude, and those within an ion's own shell, which colour many such crystals, are missing. If p, d or f levels of Sb form a band edge, spin–orbit coupling mixes them, which can brighten a weak or forbidden transition, though not one that parity forbids, and can shrink the spread between polarisations."]}, "run_times": {"this_property": ["HSE06 single point with band energies (40 atoms, 16 k-points, bands at 4 k-points, spin-polarised): 67 s on 16 vCPUs (AMD EPYC).", "r²SCAN+U single point with independent-particle optics (40 atoms, 96 k-points, 48-point k-mesh for the optics, 292 bands, k·p interpolation between the k-points, spin-polarised): 2.5 min on 16 vCPUs (AMD EPYC).", "r²SCAN+U single point with independent-particle optics (40 atoms, 96 k-points, 1 k-point for the optics, 69 empty bands, spin-polarised): 56 s on 16 vCPUs (AMD EPYC).", "Together these used 73 vCPU-minutes."]}}